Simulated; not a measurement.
{"formula": "Ca3TcO6", "space_group": "R-3", "property": "magnetic ordering temperature, exchange couplings and magnons", "method": {"name": "r²SCAN fit to collinear orders' energies, with a classical Monte Carlo", "program": "The DFT code and UppASD 6.0.2", "known_error": "On insulators in our tests, it came within a quarter of the measured ordering temperature for 8 of 17, and was mostly too high."}, "notes": ["These values belong to the calculated collinear order, which may well not be the real one, and another order would have others.", "The Curie–Weiss temperature is much rougher than an ordering temperature, and can have the wrong sign where couplings compete.", "With the same couplings, quantum spins S would have mean-field and Curie–Weiss temperatures (S + 1)/S times as large as these classical ones.", "An element's sites are numbered as they come in the structure.", "The remaining notes are on the crystal's structure and ground state.", "r²SCAN can choose the wrong magnetic order, or give one to a crystal that really has none."], "caution": "Some of these results are doubtful; see the notes after them.", "values": {"curie_temperature_K": null}, "structure": {"cell": {"a": 9.341, "c": 10.888}, "sites": [["Ca", "18f", 0.0425, 0.27, 0.2035], ["Tc", "3a", 0, 0, 0], ["Tc", "3b", 0, 0, 0.5], ["O", "18f", 0.0268, 0.178, 0.8966], ["O", "18f", 0.0268, 0.1848, 0.4036]], "relaxed_in": "r²SCAN", "starting_structure": "a calculated one from the Alexandria database"}, "ground_state": {"method": "r²SCAN", "program": "dft", "energy_above_hull_meV_per_atom": 0, "magnetic_order": "ferromagnetic"}, "notes_on_the_results": {"notes": ["Those differ slightly, which adds to the error of any difference between the runs, and can by itself fail a check.", "The fit is too poor for any of the figures below to be given as a value. Such a misfit comes from couplings of more than two spins, from orbitals that are filled differently in different orders, or from longer couplings than could be fitted.", "The couplings are from the energies of collinear orders, with the relaxed crystal held. 13 runs were made, in cells of up to 40 atoms, of which 1 is left out, for moments that changed their sizes or directions. The k-meshes have 40 to 81 points. The order's distortion, which is averaged out of the structure, is left out of these runs too. It lowers the calculated order, so the model can understate that order's stability and its ordering temperature.", "They are fitted to E = −Σ J e·e over pairs of unit vectors, so a positive J favours parallel spins. There are 6 couplings, out to 9.0 Å, which take in those of longer bonds. Of the couplings, 3 are too small to tell from none, and taken as none. The fit misses the energies by 2.8 meV per spin, where those energies span 27 meV per spin. The spins are Tc1 1.0 and Tc2 1.0 μB, by the orders' net moments.", "The chief couplings in meV, each with the first atom's number of such neighbours: Tc1–Tc2 +2.63 (6 at 5.69 Å); Tc1–Tc1 +5.54 (6 at 6.50 Å), −4.97 (6 at 9.04 Å).", "All of one atom's couplings add up to: Tc1 +19.2, Tc2 +15.8 meV.", "Cooled in UppASD, the model ends in a spiral with a period of about 18 Å, 6.3 meV per spin below this order. That gain is 41.7% of the cooled state's energy. In that state the Tc1–Tc1 pairs at 6.50 Å that are parallel in this order have a mean cosine of +0.31, and the Tc1–Tc1 pairs at 9.04 Å that are parallel in this order have a mean cosine of −0.81.", "In a classical Monte Carlo (UppASD) the cooled state orders at 102 K, against 145 K in mean field. That state isn't the collinear order that was calculated. The order's stiffness depends on distant couplings, which stand in for all longer ones, so the Monte Carlo's figure is rough. The Curie–Weiss temperature is +68 K for these classical spins.", "The remaining notes are on the crystal's structure and ground state.", "A distortion to a lower symmetry strains the crystal by up to 0.7% and shifts atoms by up to 0.04 Å, which is averaged out in the structure that is given.", "Without a U, the gap in r²SCAN of a compound with moments on an open d shell can be several times too narrow."]}, "run_times": {"this_property": ["r²SCAN single point, 8 runs (40 atoms, spin-polarised): from 18 s (50 k-points) to 3.0 min (40 k-points) on 16 vCPUs (Intel Xeon), summing to 11 min.", "r²SCAN single point, 5 runs (spin-polarised): from 13 s (20 atoms, 81 k-points) to 96 s (40 atoms, 50 k-points) on 16 vCPUs, summing to 4.7 min.", "UppASD, classical Heisenberg Monte Carlo temperature scan with the model's ground state (2 spins and 12 couplings per cell, supercells of some thousands of spins): 49 s on 16 vCPUs (AMD EPYC).", "Together these used 4.5 vCPU-hours."]}}